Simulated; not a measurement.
{"formula": "SrAl2S4", "space_group": "Fddd", "property": "point defect", "of": {"defect": "N on S's site", "site": ["S", "32h", 0.0097, 0.3459, 0.4992]}, "method": {"name": "r²SCAN supercell at one k-point, searched from several starting structures in PBEsol, corrected for its size, and set against HSE06's band edges", "program": "VASP 6.6.1, with our DFT code for the band edges and the permittivity, and pydefect 0.10.1 for the correction", "known_error": "Twenty-four acceptors' levels were 0.26 eV from measured ones on average, and mostly too deep; formation energies were 0.5 eV off for Schottky and Frenkel pairs, nearly all in halides, and a like calculation of neutral oxygen vacancies was 0.8 eV off."}, "notes": ["The remaining notes are on the crystal's structure and ground state.", "The gap in r²SCAN is typically 20 to 30% too narrow, by our tests."], "caution": "Some of these results are doubtful; see the notes after them.", "structure": {"origin_choice": 2, "cell": {"a": 12.174, "b": 20.55, "c": 21.04}, "sites": [["Sr", "8a", 0.125, 0.125, 0.125], ["Sr", "8b", 0.125, 0.125, 0.625], ["Sr", "16g", 0.125, 0.125, 0.3736], ["Al", "32h", 0.084, 0.303, 0.2499], ["Al", "32h", 0.1219, 0.2627, 0.7504], ["S", "32h", 0.0007, 0, 0.9189], ["S", "32h", 0.0009, 0.2503, 0.6693], ["S", "32h", 0.0097, 0.3459, 0.4992], ["S", "32h", 0.014, 0.0747, 0.7507]], "relaxed_in": "r²SCAN", "starting_structure": "a calculated one from the Materials Project"}, "values": {"host_band_gap_eV": 4.81, "stable_charges": null, "transition_levels": [{"charges": "+2/+1", "above_valence_band_eV": null, "below_conduction_band_eV": null}, {"charges": "+1/0", "above_valence_band_eV": null, "below_conduction_band_eV": null}, {"charges": "0/-1", "above_valence_band_eV": 1.46, "below_conduction_band_eV": 3.35}], "formation_energy_with_fermi_level_at_valence_band_top_eV": {"+3": null, "+2": null, "+1": null, "0": 2.93, "-1": 4.39}, "formation_energy_with_fermi_level_in_mid_gap_eV": 1.99, "growth_for_these_energies": {"favours_the_defect": "most", "chemical_potentials_from_elements_at_0_K_eV": {"N": -1.03, "S": -0.84}, "in_equilibrium_with": ["N₂ gas at 1000 K and 1 bar", "solid SrS from the Materials Project", "solid AlN from the Materials Project"]}, "unpaired_electrons": {"+2": null, "+1": 0, "0": 1, "-1": 0}, "capture_of_a_carrier": {"charge_before": 0, "captures": "electron", "zero_phonon_line_eV": 3.35, "relaxation_energy_eV": 1.01, "mean_phonon_energy_meV": 41, "huang_rhys_factor": null, "classical_barrier_to_nonradiative_capture_eV": 1.36, "emission_peak_if_radiative_eV": 2.34, "emission_width_at_300_K_eV": 0.59}}, "ground_state": {"method": "r²SCAN", "program": "our DFT code", "energy_above_hull_meV_per_atom": 0, "magnetic_order": "none"}, "notes_on_the_results": {"notes": ["Charges from +3 to −1 were calculated, in a supercell of 56 atoms whose images lie 11.9 Å apart. There, at one mean-value k-point, away from Γ, VASP relaxed 21 defect structures with PBEsol, and then, with r²SCAN, the best at each charge that the defect held. A relaxation stops, often at its first step in the second functional, once it is predicted to gain under 4 meV more in the first or 8 meV in the second, and that gain is counted. One that runs out of steps may have up to 50 meV left. The size correction (after Kumagai and Oba) uses a static permittivity of 7.4 to 8.2 by axis. Of three sites it is on the one that is lowest at a charge of −1, by 0.08 and 0.39 eV in PBEsol. Its other charges were started only there, and on another site its levels may differ. Of the four sites that S has, only three were calculated.", "Aligned by the mean electrostatic potential, HSE06's valence-band top lies 0.44 eV below r²SCAN's, and its conduction-band bottom 0.21 eV above r²SCAN's, whose gap is 4.16 eV with the supercell's settings. Unless it is said below, a deep level stays put while those edges move, so its depth changes by that edge's shift.", "At a charge of −1, it has 2 Al at 1.80 Å and 2 Sr at 2.73 to 2.76 Å, where S had 2 Al at 2.24 to 2.27 Å and 2 Sr at 3.14 Å. At a charge of 0, with one unpaired electron and 83% of the atoms' spin on one N, it has 2 Al at 1.86 Å and 1 Sr at 2.82 Å, where S had 2 Al at 2.24 to 2.27 Å and 2 Sr at 3.14 Å (of which 1 Sr is now 3.93 Å away), and lies 0.7 Å off the site. At a charge of +2, with one unpaired electron and 92% of the atoms' spin on one N and one S, it has 1 S at 1.70 Å and 2 Al at 1.92 Å, where S had 2 Al at 2.24 to 2.27 Å and 2 Sr at 3.14 Å (of which 2 Sr are now 4.10 Å away), and lies 1.1 Å off the site, and one Al atom has moved 1.2 Å towards the defect's site.", "At a charge of +1 it or the atoms near it can rearrange, but the best such structure that was found misses being stable by 0.17 eV where it comes nearest: it has 2 Al at 1.81 to 1.85 Å and 1 S at 1.84 Å, where S had 2 Al at 2.24 to 2.27 Å and 2 Sr at 3.14 Å (of which 2 Sr are now 4.05 to 4.26 Å away), and lies 1.4 Å off the site.", "At a charge of 0 the defect can capture an electron from the conduction-band bottom, which frees 3.35 eV. The atoms then move, by 7.4 amu^½ Å in mass-weighted distance, and give 1.01 eV to phonons, so the emission peaks at 2.34 eV. Of that relaxation, 0.25 eV is the correction for the cell's size, mostly for the ions' polarisation beyond it. The motion and its forces are only those within the cell. By the forces that set off that motion, the phonons' mean energy is 41 meV, and so the Huang–Rhys factor is 24. That makes the band 0.48 eV wide at half its height in the cold, and 0.59 eV at 300 K. The two states' parabolas cross 1.4 eV up, which is the classical barrier to capture without light. Any error in HSE06's gap passes into these energies. Stiff modes rule the phonons' mean energy, and far softer ones the atoms' motion, so that Huang–Rhys factor can't be trusted. In our tests in GaN, this method's emission peaks were 0.15 to 0.9 eV too low.", "Where this defect's charge is +3, an atom has left its site, or a carrier lies some way off, so the defect has no clear centre. The size correction's point charge is then put at whichever of several places, among the defect's parts, makes the correction largest. One point charge describes so extended a defect only roughly, so that energy and its levels are less sure.", "The closed shell at a charge of +1 came out unstable beside a stable open one, from whose structure it wasn't started. So a lower form or spin of it may have been missed, and its energy and levels aren't settled.", "These numbers aren't settled, and are only for information. With the Fermi level at the valence-band top, the formation energy came out at 2.42 eV at a charge of +1.", "N₂ is taken as no richer than at 1000 K and 1 bar, and all else is at 0 K. With the Fermi level less than 0.42 eV below the conduction-band bottom its energy is below zero, so it would form until it had pushed the Fermi level back.", "The size correction reaches 1.6 eV, so the energy at a charge of +3 is less sure. Only the nearest neighbours are listed, so longer bonds may be left out. HSE06 often makes so wide a gap too narrow, by a few tenths of an eV or, in the widest, by over 2 eV, so levels may lie further from one edge or both than is given, and one just inside the true gap may be missed. The edges' error also passes into the formation energies of charged states, and of those with a shallow or localised carrier.", "With two or more holes, this defect may have a lower structure than the search found, since the atoms around it can then bond or move in more ways than were tried. So the values that this is likeliest to change aren't given, and the others are for the structures that were found."]}, "run_times": {"this_property": ["Our DFT code, r²SCAN single point (56 atoms, 2×2×2 k-mesh): 31 s on 4 vCPUs (AMD EPYC).", "Our DFT code, HSE06 single point with band energies (56 atoms, 4 k-points, bands at 1 k-point): 3.6 min on 32 vCPUs (AMD EPYC).", "Our DFT code, r²SCAN single point with band energies (56 atoms, 3×3×3 k-mesh, bands at 4 k-points): 23 s on 16 vCPUs (AMD EPYC).", "Our DFT code, r²SCAN DFPT Γ-point phonons, permittivity and Born charges with their ground state (56 atoms, 2×2×2 k-mesh, further k-points of its own for the field's response): 3.5 min on 16 vCPUs (AMD EPYC).", "pydefect, finite-size charge corrections, 25 runs: 2 to 3 s each on 4 vCPUs, summing to 51 s.", "Its runs, timed or not, include those on the perfect crystal, and any on an element, but not those behind its hull of competing phases."]}}